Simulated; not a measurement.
{"formula": "Sr2Cu3O5", "space_group": "Immm", "property": "altermagnetism and spin splitting", "method": {"name": "r²SCAN", "program": "dft", "known_error": "Its classing of a given order agreed with a second analysis for all 137 antiferromagnets in our tests, so it is as sure as the calculated order and structure."}, "notes": ["The remaining notes are on the crystal's structure and ground state.", "A real form can lie above another if it is made at high pressure or temperature. DFT can also misrank two forms, as r²SCAN puts rutile above anatase, and hcp Co above bcc.", "r²SCAN can choose the wrong magnetic order, or give one to a crystal that really has none."], "caution": "The crystal's structure or ground state is in some doubt; see the notes after the results.", "structure": {"cell": {"a": 3.409, "b": 3.902, "c": 18.587}, "sites": [["Sr", "4i", 0, 0, 0.3941], ["Cu", "2a", 0, 0, 0], ["Cu", "4i", 0, 0, 0.2112], ["O", "2d", 0.5, 0, 0.5], ["O", "4i", 0, 0, 0.1039], ["O", "4j", 0.5, 0, 0.2823]], "relaxed_in": "r²SCAN", "starting_structure": "a calculated one from the Materials Project"}, "values": {"is_altermagnet": false, "largest_spin_moment_within_a_sphere_μB": 0.52}, "ground_state": {"method": "r²SCAN", "program": "dft", "energy_above_hull_meV_per_atom": 46, "magnetic_order": "antiferromagnetic"}, "notes_on_the_results": {"notes": ["In the calculated order, spins are opposed in half of the Cu2–Cu2 pairs at 2.96 Å and in all of the Cu1–Cu1 pairs at 3.41 Å. An element's sites are numbered as they come in the structure. The real crystal's pattern can be another.", "It isn't an altermagnet, since a translation takes one spin's atoms to the other's, which makes the two spins' bands the same at every k-point. None of the orders that were searched is one.", "The remaining notes are on the crystal's structure and ground state.", "Another structure of this formula, one from the Materials Project in space group Cmmm, lies 38 meV per atom below the crystal.", "Without a U, the gap in r²SCAN of a compound with moments on an open d shell can be several times too narrow."]}}